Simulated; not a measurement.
{"formula": "SrMg4Ge2", "space_group": "P4_2/mnm", "property": "plasma frequency and Fermi velocity", "method": {"name": "r²SCAN", "program": "The DFT code and BoltzTraP2 26.3.1", "known_error": "In our tests on 28 metals, its plasma frequencies missed the measured ones by 13% in the median and were mostly too high, most of all in the magnets Fe and FeSn, at 1.7 and 2.6 times the measured."}, "notes": ["BoltzTraP2 interpolated the bands from 80 irreducible k-points. The sums over the Fermi surface are at 300 K, without spin–orbit coupling. The plasma frequency is Drude's, unscreened. All electrons are taken to have one mean free path λ, which isn't calculated. Correlations that make electrons heavier are left out."], "values": {"plasma_frequency_eV": 2.84, "rms_fermi_velocity_1e5_m_per_s": 4.56, "resistivity_times_mean_free_path_1e-16_ohm_m2": 30.5, "lowest_plasma_frequency_eV": 2.51, "highest_plasma_frequency_eV": 3.0, "resistivity_times_mean_free_path_along_best_axis_1e-16_ohm_m2": 29.4, "resistivity_times_mean_free_path_along_worst_axis_1e-16_ohm_m2": 32.8}, "structure": {"cell": {"a": 8.601, "c": 4.348}, "sites": [["Sr", "2a", 0, 0, 0], ["Mg", "8i", 0.1635, 0.588, 0], ["Ge", "4f", 0.2862, 0.2862, 0]], "relaxed_in": "r²SCAN", "starting_structure": "a calculated one from the Alexandria database"}, "ground_state": {"method": "r²SCAN", "program": "dft", "energy_above_hull_meV_per_atom": 34, "magnetic_order": "none"}, "notes_on_the_results": {"notes": ["The plasma frequency is 3.00 eV in the ab plane and 2.51 along c, with a root mean square of 2.84. On their own k-mesh, these sums have 0.34 states per eV and atom at the Fermi level.", "The resistivity times λ is 29.4 × 10⁻¹⁶ Ω m² in the ab plane and 32.8 along c, with a harmonic mean of 30.5."]}, "run_times": {"this_property": ["r²SCAN single point with band energies, 3 runs (14 atoms, 160 k-points): from 4 s (bands at 36 k-points) to 18 s (bands at 320 k-points) on 16 vCPUs (AMD EPYC), summing to 34 s.", "BoltzTraP2, band interpolation and Boltzmann transport, 2 runs (14 atoms, 6 bands): 5 s (36 irreducible k-points) and 5 s (80 irreducible k-points) on 4 vCPUs (AMD EPYC).", "Together these used 9.7 vCPU-minutes."]}}